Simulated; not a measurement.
{"formula": "Sc3PtIn3Ge2", "space_group": "P-62m", "property": "plasma frequency and Fermi velocity", "method": {"name": "r²SCAN", "program": "The DFT code and BoltzTraP2 26.3.1", "known_error": "In our tests on 28 metals, its plasma frequencies missed the measured ones by 13% in the median and were mostly too high, most of all in the magnets Fe and FeSn, at 1.7 and 2.6 times the measured."}, "notes": ["BoltzTraP2 interpolated the bands from 126 irreducible k-points. The sums over the Fermi surface are at 300 K, without spin–orbit coupling. The plasma frequency is Drude's, unscreened. All electrons are taken to have one mean free path λ, which isn't calculated. Correlations that make electrons heavier are left out."], "values": {"plasma_frequency_eV": 3.09, "rms_fermi_velocity_1e5_m_per_s": 3.45, "resistivity_times_mean_free_path_1e-16_ohm_m2": 19.8, "lowest_plasma_frequency_eV": 2.66, "highest_plasma_frequency_eV": 3.28, "resistivity_times_mean_free_path_along_best_axis_1e-16_ohm_m2": 18.0, "resistivity_times_mean_free_path_along_worst_axis_1e-16_ohm_m2": 24.8}, "structure": {"cell": {"a": 7.103, "c": 4.129}, "sites": [["Sc", "3f", 0.4059, 0, 0], ["Pt", "1a", 0, 0, 0], ["In", "3g", 0.7476, 0, 0.5], ["Ge", "2d", "1/3", "2/3", 0.5]], "relaxed_in": "r²SCAN", "starting_structure": "a calculated one from the Alexandria database"}, "ground_state": {"method": "r²SCAN", "program": "dft", "energy_above_hull_meV_per_atom": 64, "magnetic_order": "none"}, "notes_on_the_results": {"notes": ["The plasma frequency is 3.28 eV in the ab plane and 2.66 along c, with a root mean square of 3.09. On their own k-mesh, these sums have 0.61 states per eV and atom at the Fermi level.", "The resistivity times λ is 18.0 × 10⁻¹⁶ Ω m² in the ab plane and 24.8 along c, with a harmonic mean of 19.8."]}, "run_times": {"this_property": ["r²SCAN single point with band energies (9 atoms, 360 k-points, bands at 48 k-points): 21 s on 4 vCPUs (AMD EPYC).", "r²SCAN single point with band energies, 2 runs (9 atoms, 360 k-points): 13 s (bands at 126 k-points) and 19 s (bands at 320 k-points) on 16 vCPUs (AMD EPYC).", "BoltzTraP2, band interpolation and Boltzmann transport, 2 runs (9 atoms, 4 bands): 4 s (126 irreducible k-points) and 5 s (48 irreducible k-points) on 4 vCPUs (AMD EPYC).", "Together these used 11 vCPU-minutes."]}}